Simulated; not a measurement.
{"formula": "AlSb", "space_group": "P4_2/mnm", "property": "effective masses", "method": {"name": "r²SCAN+rVV10 without spin–orbit coupling or phonons, as the bare bands' conductivity masses, averaged over each edge's carriers at 300 K", "program": "The DFT code and BoltzTraP2 26.3.1", "known_error": "In our tests against HSE06 with spin–orbit coupling, r²SCAN's mean masses were 8% off for the electrons of 12 semiconductors and 13% off for the holes of nine, which were mostly too light."}, "notes": ["A carrier's mass is the harmonic mean over directions.", "The distance to the next band is the least at one k-point, among the states within 0.1 eV of the edge.", "Spin–orbit coupling on its heavy atoms can change the masses markedly.", "Coordinates of k are in the reciprocal axes of the conventional cell.", "The remaining notes are on the crystal's structure and ground state.", "Without spin–orbit coupling, a narrow gap in r²SCAN+rVV10 of a compound of Sb, Te, Hg or Tl can be too wide as well as too narrow.", "With spin–orbit coupling a gap in r²SCAN+rVV10 is usually too narrow, so it needn't be nearer the real one than the gap without."], "structure": {"cell": {"a": 7.489, "c": 4.374}, "sites": [["Al", "4f", 0.1721, 0.1721, 0], ["Sb", "4g", 0.1864, 0.8136, 0]], "relaxed_in": "r²SCAN+rVV10", "starting_structure": "a calculated one from the Alexandria database"}, "values": {"electron_mass_mₑ": 0.24, "electron_masses_by_direction_mₑ": {"in the ab plane": 0.21, "along c": 0.36}, "electron_density_of_states_mass_mₑ": 0.39, "effective_density_of_conduction_states_at_300_K_per_cm3": 6e+18, "conduction_bottom_at": "A", "distance_to_the_next_conduction_band_eV": 0.0, "hole_mass_mₑ": 0.46, "hole_masses_by_direction_mₑ": {"in the ab plane": 0.36, "along c": 0.95}, "hole_density_of_states_mass_mₑ": 1.1, "effective_density_of_valence_states_at_300_K_per_cm3": 3.1e+19, "valence_top_at": "near k = (0.06, 0.06, 0)", "distance_to_the_next_valence_band_eV": 0.0}, "measured": ["Measured on AlSb (F-43m): electron mass 0.3 m_e (approximate).", "Measured on AlSb (zincblende, F-43m): electron mass 0.39 m_e (X minimum).", "Measured on AlSb (F-43m): electron mass 0.3 m_e (optical).", "Measured on AlSb (F-43m): electron mass 0.39 m_e (300 K).", "Measured on AlSb (F-43m): electron mass 0.3 m_e (mean value).", "Measured on AlSb (zincblende, F-43m): electron mass 0.29 m_e (conductivity).", "Measured on AlSb (F-43m): hole mass 0.39 m_e.", "Measured on AlSb (F-43m): hole mass 0.4 m_e.", "Measured on AlSb (F-43m): hole mass 0.4 m_e (mean value).", "Measured on AlSb (zincblende, F-43m): hole mass 0.4 m_e (300 K)."], "ground_state": {"method": "r²SCAN+rVV10", "program": "dft", "energy_above_hull_meV_per_atom": 84, "magnetic_order": "none"}, "notes_on_the_results": {"notes": ["Two bands meet at the conduction bottom.", "The remaining notes are on the crystal's structure and ground state.", "The crystal lies 84 meV per atom above another structure of this formula, a measured one (COD 9008832) in space group F-43m."]}, "run_times": {"this_property": ["r²SCAN+rVV10 single point with band energies (8 atoms, 54 k-points, bands at 36 k-points): 9 s on 4 vCPUs (AMD EPYC).", "r²SCAN+rVV10 single point with band energies, 5 runs (8 atoms, 54 k-points): from 6 s (bands at 142 k-points) to 10 s (bands at 320 k-points) on 16 vCPUs (AMD EPYC), summing to 40 s.", "BoltzTraP2, band interpolation and Boltzmann transport (8 atoms, 6 bands, 617 irreducible k-points): 13 s on 4 vCPUs (AMD EPYC).", "Together these used 12 vCPU-minutes."]}}